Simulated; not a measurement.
{"series": "N₂ in amorphous films", "what_changes": "the film", "about": "These values are gathered from the members' own records, and the series may have further members that aren't given here. A pair of members is compared in the methods that have both. The methods disagree on it if two put it in opposite orders, each by more than any stated margin, and it's otherwise too close to tell if one is within that margin. Signs are counted likewise. A percentage is null where the mean size is within the margin. Agreement between methods doesn't show that they're right.", "quantities": [{"quantity": "the energy of solution at the lowest site, above the free gas, in eV", "methods_and_checks": ["Plane-wave PAW DFT in VASP 6.6.1, at Γ, as medians over up to five periodic amorphous cells of about 100 to 150 atoms, each with one whole, neutral molecule or atom of the gas. The cells were quenched by a learned potential, or built by bond switching with an assumed chemistry, and then relaxed by DFT. A learned potential proposed the sites and paths, with N₂ standing in for O₂ and NO, and r²SCAN+rVV10 converged those that decide. The other methods are single points at its structures, and r²SCAN alone lacks long-range dispersion. There is no zero-point or thermal term. Only the whole gas is followed. One that reacts with a film may be held more tightly, or pass through in another form, which these values leave out. r²SCAN+rVV10's medians, with zero-point energy, were compared with measurements by marks that were set beforehand. For He, Ne, H₂, O₂, Ar and N₂ in plain, melt-quenched amorphous SiO₂ they're 0.07 eV from silica glass's heats of solution on average, and five bind too strongly. That passes the mark of 0.1 eV, but is 64% of their mean size, so it shows little more than that they're small. SiO₂ of ordinary density that was built by bond switching does the same. No other member was checked."], "members": [{"member": "amorphous AlN", "note": "Doubts: the gas sometimes reacted with the film in DFT, and often in the learned potential; the gas is partly an ion.", "r²SCAN+rVV10": 2.52, "rev-vdW-DF2": 2.4, "PBE0-D3(BJ)": 2.7, "r²SCAN": 2.86}, {"member": "amorphous Al₂O₃", "note": "Doubts: the gas sometimes reacted with the film in the learned potential."}, {"member": "amorphous Al₂SiO₅", "note": "In 5 of 5 cells, r²SCAN+rVV10 gives 0.76, 0.07, -0.38, 0.10 and 0.50. Doubts: the film settled round the gas.", "r²SCAN+rVV10": 0.1, "rev-vdW-DF2": 0.22, "PBE0-D3(BJ)": 0.19}, {"member": "amorphous Al₃O₃N", "note": "Doubts: the gas sometimes reacted with the film in the learned potential.", "r²SCAN+rVV10": 1.76, "rev-vdW-DF2": 1.85, "PBE0-D3(BJ)": 1.8, "r²SCAN": 2.11}, {"member": "amorphous As₂Se₃", "note": "In 5 of 5 cells, r²SCAN+rVV10 gives -0.10, -0.06, 0.03, -0.16 and -0.16.", "r²SCAN+rVV10": -0.1, "rev-vdW-DF2": -0.1, "PBE0-D3(BJ)": -0.19, "r²SCAN": 0.16}, {"member": "amorphous CaMgSi₂O₆", "note": "In 5 of 5 cells, r²SCAN+rVV10 gives 0.61, 0.53, 0.49, 0.13 and -0.39.", "PBE0-D3(BJ)": 0.6}, {"member": "amorphous Ga₂O₃", "note": "In 5 of 5 cells, r²SCAN+rVV10 gives 0.17, 0.78, 0.87, 0.94 and 0.89."}, {"member": "amorphous GeO₂", "note": "In 5 of 5 cells, r²SCAN+rVV10 gives -0.29, -0.28, -0.26, -0.26 and -0.36.", "PBE0-D3(BJ)": -0.26, "r²SCAN": -0.07}, {"member": "amorphous GeSe", "note": "In 5 of 5 cells, r²SCAN+rVV10 gives -0.26, 0.29, -0.20, 0.40 and 0.22.", "r²SCAN+rVV10": 0.22, "PBE0-D3(BJ)": 0.18}, {"member": "amorphous GeSe₂", "note": "In 5 of 5 cells, r²SCAN+rVV10 gives -0.19, -0.23, -0.23, -0.15 and -0.20. Doubts: the film settled round the gas.", "rev-vdW-DF2": -0.19, "PBE0-D3(BJ)": -0.23, "r²SCAN": 0.02}, {"member": "amorphous GeS₂", "note": "In 5 of 5 cells, r²SCAN+rVV10 gives -0.19, -0.21, -0.10, -0.25 and -0.29.", "r²SCAN+rVV10": -0.21, "rev-vdW-DF2": -0.19, "PBE0-D3(BJ)": -0.22, "r²SCAN": 0.01}, {"member": "amorphous HfAl₂O₅", "note": "Doubts: the gas sometimes reacted with the film in the learned potential; the film settled round the gas."}, {"member": "amorphous HfO₂", "note": "Doubts: the gas sometimes reacted with the film in the learned potential.", "r²SCAN+rVV10": 1.33, "rev-vdW-DF2": 1.47, "PBE0-D3(BJ)": 1.51, "r²SCAN": 1.73}, {"member": "amorphous HfSiO₄", "note": "In 5 of 5 cells, r²SCAN+rVV10 gives -0.03, -0.04, -0.34, -0.38 and -0.48.", "r²SCAN+rVV10": -0.34, "rev-vdW-DF2": -0.26, "PBE0-D3(BJ)": -0.31, "r²SCAN": -0.04}, {"member": "amorphous Hf₂Si₂O₅N₂", "note": "In 5 of 5 cells, r²SCAN+rVV10 gives 0.87, -0.57, 0.26, 0.04 and 0.02.", "r²SCAN+rVV10": 0.04, "rev-vdW-DF2": 0.18, "PBE0-D3(BJ)": 0.14}, {"member": "amorphous InGaZnO₄", "rev-vdW-DF2": 1.33, "r²SCAN": 1.48}, {"member": "amorphous LaAlO₃", "note": "Doubts: the film settled round the gas.", "r²SCAN+rVV10": 0.6, "rev-vdW-DF2": 0.69}, {"member": "amorphous La₂O₃", "note": "In 5 of 5 cells, r²SCAN+rVV10 gives 0.43, 0.27, 0.25, 0.31 and 0.03. Doubts: a relaxation failed.", "r²SCAN+rVV10": 0.27, "r²SCAN": 0.62}, {"member": "amorphous La₂Si₂O₇", "note": "In 5 of 5 cells, r²SCAN+rVV10 gives 0.50, 0.25, -0.24, 0.09 and 0.36. Doubts: a relaxation failed.", "PBE0-D3(BJ)": 0.26, "r²SCAN": 0.61}, {"member": "amorphous MgAl₂O₄", "note": "Doubts: the gas is partly an ion."}, {"member": "amorphous MgSiO₃", "note": "In 5 of 5 cells, r²SCAN+rVV10 gives 0.01, -0.28, 0.40, 0.25 and 0.27."}, {"member": "amorphous Na₂Si₂O₅", "note": "In 5 of 5 cells, r²SCAN+rVV10 gives 0.17, -0.10, -0.05, -0.33 and -0.19.", "r²SCAN+rVV10": -0.1, "rev-vdW-DF2": 0.07, "PBE0-D3(BJ)": -0.03}, {"member": "amorphous Nb₂O₅", "note": "In 5 of 5 cells, r²SCAN+rVV10 gives 0.05, 0.05, -0.04, -0.24 and -0.42. Doubts: the film settled round the gas.", "r²SCAN+rVV10": -0.04, "rev-vdW-DF2": 0.1, "PBE0-D3(BJ)": 0.02, "r²SCAN": 0.27}, {"member": "amorphous Sc₂O₃", "note": "Doubts: the gas sometimes reacted with the film in the learned potential.", "r²SCAN+rVV10": 1.8, "rev-vdW-DF2": 1.89, "PBE0-D3(BJ)": 1.85, "r²SCAN": 2.17}, {"member": "amorphous SiBCN with 8% H", "note": "In 5 of 5 cells, r²SCAN+rVV10 gives -0.33, -0.34, -0.38, -0.21 and -0.37. Doubts: the gas sometimes reacted with the film in the learned potential; the film settled round the gas.", "r²SCAN+rVV10": -0.34, "PBE0-D3(BJ)": -0.33, "r²SCAN": -0.06}, {"member": "amorphous SiOCN with 11% H", "note": "In 5 of 5 cells, r²SCAN+rVV10 gives -0.28, -0.30, -0.33, -0.30 and -0.31. Doubts: the gas sometimes reacted with the film in the learned potential.", "rev-vdW-DF2": -0.29, "r²SCAN": -0.09}, {"member": "amorphous SiO₂", "note": "In 5 of 5 cells, r²SCAN+rVV10 gives -0.28, -0.31, -0.32, -0.25 and -0.26.", "PBE0-D3(BJ)": -0.27, "r²SCAN": -0.07}, {"member": "amorphous SiO₂ of low density", "note": "In 5 of 5 cells, r²SCAN+rVV10 gives -0.29, -0.25, -0.24, -0.25 and -0.27.", "PBE0-D3(BJ)": -0.26, "r²SCAN": -0.08}, {"member": "amorphous SiO₂ of ordinary density, built by bond switching", "note": "In 5 of 5 cells, r²SCAN+rVV10 gives -0.30, -0.29, -0.27, -0.29 and -0.28.", "r²SCAN+rVV10": -0.29, "PBE0-D3(BJ)": -0.27, "r²SCAN": -0.06}, {"member": "amorphous SiO₂ with one OH group to six Si", "note": "In 5 of 5 cells, r²SCAN+rVV10 gives -0.29, -0.33, -0.27, -0.30 and -0.27.", "r²SCAN+rVV10": -0.29, "rev-vdW-DF2": -0.27, "PBE0-D3(BJ)": -0.29, "r²SCAN": -0.08}, {"member": "amorphous SiOₓ with x = 1.5", "note": "In 5 of 5 cells, r²SCAN+rVV10 gives -0.30, -0.26, -0.31, -0.33 and -0.27. Doubts: a relaxation failed.", "PBE0-D3(BJ)": -0.27, "r²SCAN": -0.06}, {"note": "In 5 of 5 cells, r²SCAN+rVV10 gives -0.32, -0.31, -0.26, -0.29 and -0.31.", "r²SCAN+rVV10": -0.31, "r²SCAN": -0.08}, {"member": "amorphous Si₂N₂O", "note": "In 5 of 5 cells, r²SCAN+rVV10 gives 0.18, 0.58, 0.24, 0.75 and -0.34. Doubts: the gas sometimes reacted with the film in the learned potential.", "rev-vdW-DF2": 0.34, "PBE0-D3(BJ)": 0.23}, {"member": "amorphous Si₃N₄", "note": "Doubts: the gas often reacted with the film in the learned potential.", "r²SCAN": 1.54}, {"member": "amorphous Si₄O₅N₂", "note": "In 5 of 5 cells, r²SCAN+rVV10 gives -0.28, -0.09, -0.31, -0.11 and -0.10.", "r²SCAN+rVV10": -0.11, "rev-vdW-DF2": -0.04, "PBE0-D3(BJ)": -0.07, "r²SCAN": 0.18}, {"member": "amorphous SnO₂", "note": "Doubts: the gas sometimes reacted with the film in the learned potential.", "r²SCAN+rVV10": 1.52, "rev-vdW-DF2": 1.99, "PBE0-D3(BJ)": 1.42, "r²SCAN": 1.88}, {"member": "amorphous Ta₂O₅", "note": "In 5 of 5 cells, r²SCAN+rVV10 gives 0.10, 0.66, 0.23, -0.09 and -0.37.", "r²SCAN+rVV10": 0.1, "PBE0-D3(BJ)": 0.22}, {"member": "amorphous Ta₃N₅", "note": "Doubts: the gas often reacted with the film in the learned potential.", "r²SCAN": 1.57}, {"member": "amorphous TiO₂", "r²SCAN": 1.43}, {"member": "amorphous TiSi₂O₆", "note": "In 5 of 5 cells, r²SCAN+rVV10 gives -0.28, -0.31, -0.22, -0.30 and -0.38.", "r²SCAN": -0.07}, {"member": "amorphous WO₃", "note": "In 3 of 3 cells, r²SCAN+rVV10 gives -0.33, -0.33 and -0.40. Doubts: the film settled round the gas.", "r²SCAN+rVV10": -0.33, "rev-vdW-DF2": -0.26, "PBE0-D3(BJ)": -0.31, "r²SCAN": -0.11}, {"member": "amorphous Y₂O₃", "note": "In 5 of 5 cells, r²SCAN+rVV10 gives 0.24, 0.76, 0.99, 0.09 and 0.27. Doubts: the film settled round the gas.", "r²SCAN+rVV10": 0.27, "rev-vdW-DF2": 0.34, "PBE0-D3(BJ)": 0.62}, {"member": "amorphous Y₂Si₂O₇", "note": "In 5 of 5 cells, r²SCAN+rVV10 gives 0.21, 0.48, 0.49, 0.27 and 0.25.", "r²SCAN+rVV10": 0.27, "r²SCAN": 0.61}, {"member": "amorphous ZrO₂", "note": "Doubts: the gas sometimes reacted with the film in the learned potential.", "PBE0-D3(BJ)": 1.15}, {"member": "amorphous ZrSiO₄", "note": "In 5 of 5 cells, r²SCAN+rVV10 gives 0.18, -0.19, 0.26, -0.25 and 0.22.", "r²SCAN+rVV10": 0.18}, {"member": "amorphous Zr₂Al₂O₇", "note": "Doubts: the gas sometimes reacted with the film in the learned potential.", "r²SCAN": 1.47}, {"member": "amorphous silicon oxycarbide with 9% C and no H", "note": "In 5 of 5 cells, r²SCAN+rVV10 gives -0.32, -0.28, -0.29, -0.29 and -0.31. Doubts: the gas sometimes reacted with the film in the learned potential.", "r²SCAN+rVV10": -0.29, "rev-vdW-DF2": -0.29, "r²SCAN": -0.09}, {"member": "amorphous sp²-bonded BN", "note": "In 5 of 5 cells, r²SCAN+rVV10 gives -0.34, 0.04, -0.30, -0.40 and -0.14. Doubts: the gas sometimes reacted with the film in the learned potential.", "rev-vdW-DF2": -0.27, "r²SCAN": 0.0}, {"member": "borophosphosilicate glass with three B and two P to 14 Si", "note": "In 5 of 5 cells, r²SCAN+rVV10 gives -0.19, -0.29, -0.27, -0.25 and -0.27.", "r²SCAN+rVV10": -0.27, "PBE0-D3(BJ)": -0.21, "r²SCAN": 0.0}, {"member": "borosilicate glass with four B to 15 Si", "note": "In 5 of 5 cells, r²SCAN+rVV10 gives -0.32, -0.30, -0.28, -0.32 and -0.32.", "rev-vdW-DF2": -0.29, "r²SCAN": -0.1}, {"member": "densified amorphous SiO₂", "note": "In 5 of 5 cells, r²SCAN+rVV10 gives 0.27, -0.30, 0.03, -0.15 and -0.02.", "r²SCAN+rVV10": -0.02, "rev-vdW-DF2": 0.06, "PBE0-D3(BJ)": 0.06, "r²SCAN": 0.27}, {"member": "fluorosilicate glass (SiOF) with 7% F", "note": "In 5 of 5 cells, r²SCAN+rVV10 gives -0.30, -0.26, -0.29, -0.28 and -0.27.", "PBE0-D3(BJ)": -0.26, "r²SCAN": -0.08}, {"member": "hydrogenated amorphous carbon (a-C:H) with 36% H", "note": "In 5 of 5 cells, r²SCAN+rVV10 gives -0.13, -0.33, -0.30, 0.23 and -0.35. Doubts: the gas sometimes reacted with the film in the learned potential.", "rev-vdW-DF2": -0.29, "PBE0-D3(BJ)": -0.26, "r²SCAN": -0.04}, {"member": "hydrogenated amorphous silicon carbide (SiC:H) with 42% H", "note": "In 5 of 5 cells, r²SCAN+rVV10 gives 0.03, 0.31, -0.18, -0.32 and 0.01.", "r²SCAN+rVV10": 0.01, "rev-vdW-DF2": 0.07, "PBE0-D3(BJ)": 0.01, "r²SCAN": 0.27}, {"member": "hydrogenated amorphous silicon carbonitride (SiCN:H) with 21% H", "note": "In 5 of 5 cells, r²SCAN+rVV10 gives 0.17, -0.25, -0.29, -0.26 and -0.24. Doubts: the gas sometimes reacted with the film in the learned potential; the film settled round the gas.", "r²SCAN": 0.03}, {"member": "hydrogenated amorphous silicon carbonitride (SiCN:H) with 39% H", "note": "In 5 of 5 cells, r²SCAN+rVV10 gives -0.25, -0.26, -0.11, -0.16 and -0.30.", "PBE0-D3(BJ)": -0.26, "r²SCAN": -0.04}, {"member": "hydrogenated amorphous silicon nitride (SiN:H) with 20% H", "note": "In 5 of 5 cells, r²SCAN+rVV10 gives 0.10, 0.30, 0.43, -0.36 and -0.39. Doubts: the gas sometimes reacted with the film in the learned potential.", "r²SCAN+rVV10": 0.1, "rev-vdW-DF2": 0.19, "PBE0-D3(BJ)": 0.08}, {"member": "hydrogenated amorphous silicon, with 10% H", "note": "In 5 of 5 cells, r²SCAN+rVV10 gives 0.05, 0.43, -0.26, 0.16 and -0.15. Doubts: the gas sometimes reacted with the film in the learned potential.", "r²SCAN+rVV10": 0.05, "rev-vdW-DF2": 0.07, "PBE0-D3(BJ)": 0.0}, {"member": "organosilicate glass (SiCOH) with CH₂ as a quarter of its bridges", "note": "In 5 of 5 cells, r²SCAN+rVV10 gives -0.29, -0.27, -0.24, -0.24 and -0.27.", "r²SCAN+rVV10": -0.27, "rev-vdW-DF2": -0.26, "r²SCAN": -0.06}, {"member": "organosilicate glass (SiCOH) with one methyl group to each Si", "note": "In 5 of 5 cells, r²SCAN+rVV10 gives -0.23, -0.17, -0.22, -0.19 and -0.21.", "r²SCAN+rVV10": -0.21, "rev-vdW-DF2": -0.18, "PBE0-D3(BJ)": -0.19, "r²SCAN": -0.01}, {"member": "organosilicate glass (SiCOH) with one methyl group to three Si", "note": "In 5 of 5 cells, r²SCAN+rVV10 gives -0.22, -0.23, -0.25, -0.27 and -0.23. Doubts: a relaxation is unfinished.", "r²SCAN+rVV10": -0.23, "rev-vdW-DF2": -0.22, "PBE0-D3(BJ)": -0.23, "r²SCAN": -0.05}, {"member": "organosilicate glass (SiCOH) with two methyl groups to three Si", "note": "In 5 of 5 cells, r²SCAN+rVV10 gives -0.18, -0.27, -0.24, -0.19 and -0.26.", "rev-vdW-DF2": -0.21, "PBE0-D3(BJ)": -0.22, "r²SCAN": -0.04}, {"member": "phosphosilicate glass with one P to eight Si", "note": "In 5 of 5 cells, r²SCAN+rVV10 gives -0.27, -0.29, -0.34, -0.21 and -0.21.", "r²SCAN+rVV10": -0.27, "PBE0-D3(BJ)": -0.26, "r²SCAN": -0.04}, {"member": "porous organosilicate glass (SiCOH) with two methyl groups to three Si", "note": "In 5 of 5 cells, r²SCAN+rVV10 gives -0.21, -0.24, -0.18, -0.19 and -0.20.", "PBE0-D3(BJ)": -0.21, "r²SCAN": -0.04}, {"member": "silicon-rich hydrogenated amorphous silicon nitride (SiN:H) with 13% H", "note": "In 5 of 5 cells, r²SCAN+rVV10 gives -0.21, 0.10, -0.16, 0.27 and -0.01. Doubts: the gas sometimes reacted with the film in the learned potential.", "r²SCAN+rVV10": -0.01, "rev-vdW-DF2": 0.04, "PBE0-D3(BJ)": -0.04, "r²SCAN": 0.31}]}, {"quantity": "the barrier to permeation, which is the highest energy on the lowest endless path minus the free gas's, in eV", "methods_and_checks": ["Plane-wave PAW DFT in VASP 6.6.1, at Γ, as medians over up to five periodic amorphous cells of about 100 to 150 atoms, each with one whole, neutral molecule or atom of the gas. The cells were quenched by a learned potential, or built by bond switching with an assumed chemistry, and then relaxed by DFT. A learned potential proposed the sites and paths, with N₂ standing in for O₂ and NO, and r²SCAN+rVV10 converged those that decide. The other methods are single points at its structures, and r²SCAN alone lacks long-range dispersion. There is no zero-point or thermal term. Only the whole gas is followed. One that reacts with a film may be held more tightly, or pass through in another form, which these values leave out. r²SCAN+rVV10's medians, with zero-point energy, were compared with measurements by marks that were set beforehand. Plain, melt-quenched amorphous SiO₂ passes, against silica glass. For He, Ne, H₂, O₂, Ar and N₂ the barriers to diffusion are off by 0.11 eV (14%) on average, and the permeabilities, at 200 to 1,000 °C, by a factor of 5. With Kr too, the permeabilities' activation energies are off by 0.16 eV (19%). Ar's barriers are too high, and O₂'s and N₂'s too low. SiO₂ of ordinary density that was built by bond switching is too open: its permeabilities are about 30 times too high, and their activation energies just miss their mark of 25%. A looser set of four barriers to diffusion, whose real films may differ from these cells, is off by 44%, and misses its mark of 35%. He's in amorphous ZrSiO₄ is within 1%, and water's is too low by under 10% in SiO₂ and by about a quarter in porous SiCOH, but H₂'s in hydrogenated carbon is six times too high. Against membranes that probably have pores or defects, with no mark, the activation energies of He and H₂ in SiC:H are six to eight times too high, and in the most methylated SiCOH, He's is about 20% too high and CO₂'s a third of the measured one. So a deposited film may pass a gas far more easily than these cells do. No other member was checked."]}, {"quantity": "the barrier to diffusion, which is the highest energy on the lowest endless path minus the lowest site's, in eV", "methods_and_checks": ["Plane-wave PAW DFT in VASP 6.6.1, at Γ, as medians over up to five periodic amorphous cells of about 100 to 150 atoms, each with one whole, neutral molecule or atom of the gas. The cells were quenched by a learned potential, or built by bond switching with an assumed chemistry, and then relaxed by DFT. A learned potential proposed the sites and paths, with N₂ standing in for O₂ and NO, and r²SCAN+rVV10 converged those that decide. The other methods are single points at its structures, and r²SCAN alone lacks long-range dispersion. There is no zero-point or thermal term. Only the whole gas is followed. One that reacts with a film may be held more tightly, or pass through in another form, which these values leave out. r²SCAN+rVV10's medians, with zero-point energy, were compared with measurements by marks that were set beforehand. Plain, melt-quenched amorphous SiO₂ passes, against silica glass. For He, Ne, H₂, O₂, Ar and N₂ the barriers to diffusion are off by 0.11 eV (14%) on average, and the permeabilities, at 200 to 1,000 °C, by a factor of 5. With Kr too, the permeabilities' activation energies are off by 0.16 eV (19%). Ar's barriers are too high, and O₂'s and N₂'s too low. SiO₂ of ordinary density that was built by bond switching is too open: its permeabilities are about 30 times too high, and their activation energies just miss their mark of 25%. A looser set of four barriers to diffusion, whose real films may differ from these cells, is off by 44%, and misses its mark of 35%. He's in amorphous ZrSiO₄ is within 1%, and water's is too low by under 10% in SiO₂ and by about a quarter in porous SiCOH, but H₂'s in hydrogenated carbon is six times too high. Against membranes that probably have pores or defects, with no mark, the activation energies of He and H₂ in SiC:H are six to eight times too high, and in the most methylated SiCOH, He's is about 20% too high and CO₂'s a third of the measured one. So a deposited film may pass a gas far more easily than these cells do. No other member was checked."]}]}